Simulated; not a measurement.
{"formula": "Rb4PrAc3O8", "space_group": "R-3m", "property": "refractive index and optical absorption", "method": {"name": "r²SCAN by independent particles, moved to HSE06's gap, without excitons, local fields, phonons or spin–orbit coupling", "program": "our DFT code", "known_error": "We have no test with 4f electrons held in the core, and in our tests on 54 other crystals with direct gaps over 1.2 eV, it missed the refractive index measured below the gap by 3% on average."}, "notes": ["The 4f electrons of Pr are held in the core, so every transition from or to them is missing, and the real crystal can absorb light below these onsets.", "Spin–orbit coupling, which is left out, narrows the band gap by an estimated 0.28 eV, and may move the onsets by as much.", "The remaining notes are on the crystal's structure and ground state.", "Pr is calculated as trivalent, with its 4f electrons held in the core, so their moment and levels are left out. Its PAW file is pslibrary's, regenerated with an added f projector that was set by agreement with VASP.", "Pr's filled 4f level can really lie above the anions' bands, and narrow the gap greatly.", "The gap in r²SCAN is usually too narrow, unless a real 4f level lies inside it.", "With spin–orbit coupling a gap in r²SCAN is usually too narrow, so it needn't be nearer the real one than the gap without.", "The ground state's values with spin–orbit coupling are our DFT code's without it, plus the changes that VASP finds in r²SCAN, since our DFT code can't add it with our PAW files that hold 4f electrons in the core."], "caution": "The crystal's structure or ground state is in some doubt; see the notes after the results.", "values": {"refractive_index_at_long_wavelengths": 1.85, "electronic_permittivity": 3.41, "refractive_index_at_589_nm": 1.88, "refractive_index_at_589_nm_by_polarisation": {"across c": 1.91, "along c": 1.83}, "birefringence_at_long_wavelengths": 0.071, "birefringence_at_589_nm": 0.079, "abbe_number": 34, "onset_of_direct_absorption_at_1_per_μm_eV": 4.57, "onset_above_band_gap_eV": 0.24, "onset_of_direct_absorption_at_10_per_μm_eV": 5.12, "direct_absorption_at_589_nm_per_μm": 0, "efficiency_of_an_ideal_solar_cell_0.5_μm_thick_by_direct_absorption_percent": 0.0}, "structure": {"cell": {"a": 7.656, "c": 19.735}, "sites": [["Rb", "3a", 0, 0, 0], ["Rb", "9e", 0.5, 0, 0], ["Pr", "3b", 0, 0, 0.5], ["Ac", "9d", 0.5, 0, 0.5], ["O", "6c", 0, 0, 0.2292], ["O", "18h", 0.1624, 0.8376, 0.5618]], "relaxed_in": "r²SCAN", "starting_structure": "a calculated one from the Alexandria database"}, "ground_state": {"method": "r²SCAN", "program": "our DFT code", "energy_above_hull_meV_per_atom": 5, "magnetic_order_without_4f_moments": "none"}, "notes_on_the_results": {"notes": ["Every transition is moved up by 0.83 eV, which makes the least direct gap 4.33 eV, as in HSE06. That is also its band gap. The calculated cell is nearly 4 copies of a smaller one, whose bands it folds together, so the least direct gap here may be an indirect gap of that smaller cell.", "The transition across r²SCAN's least direct gap, at Γ in this cell's folded zone, is forbidden or nearly so: its Kane energy 2|p|²/m is under 0.01 eV. The first transition at that point whose mean Kane energy is 1 eV or more lies 0.48 eV higher.", "Some polarisation reaches 1 per μm at 4.52 eV, and at 4.82 eV all of them do, a spread of 0.29 eV. By axis, it is first reached at 4.52 eV across c and 4.82 eV along c.", "Up to 11 eV, the mean ε₂, smoothed by 0.1 eV, has peaks of 2.8 at 7.2 eV, 3.9 at 8.4 eV and 4.2 at 10.0 eV.", "The onsets share the error of HSE06's gap. In our tests on crystals other than halides to which it gave 4 to 6 eV, HSE06 missed 14 measured band gaps by 0.4 eV on average, nearly always too narrow, and 28 edges of absorption by as much, either way.", "The remaining notes are on the crystal's structure and ground state.", "The ground state's band edges weren't searched for again with spin–orbit coupling, so its gap with that may be too wide."]}, "run_times": {"this_property": ["Our DFT code, HSE06 single point with band energies (16 atoms, 16 k-points, bands at 2 k-points): 58 s on 16 vCPUs (AMD EPYC).", "Our DFT code, r²SCAN single point with independent-particle optics, 2 runs (16 atoms, 4×4×4 k-mesh): 15 s (1 k-point for the optics, 75 empty bands) and 8.0 min (105 empty bands, k·p interpolation between the k-points) on 4 vCPUs (AMD EPYC).", "Together these used 48 vCPU-minutes."]}}